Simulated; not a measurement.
{"formula": "La5CoSb2", "space_group": "Pbam", "property": "Mössbauer parameters", "of": {"nucleus": "121Sb"}, "method": {"name": "r²SCAN+rVV10", "program": "dft", "known_error": "In our tests its isomer shifts missed 16 measured ones by 0.5 mm/s on average, and its quadrupole couplings missed 83 measured ones of various elements, three of them Sb's, by 10% in the median."}, "notes": ["The parameters are for atoms at rest. Velocities are for the γ ray of 37.13 keV. The coupling is eQVzz, for the ground level's tabulated quadrupole moment Q of −543 mb (Stone, IAEA, INDC(NDS)-0833, 2021).", "The isomer shift is against InSb, from the density at the nucleus by a straight line that is fitted to the measured shifts of 16 sites. In our tests that line put InSb itself at +0.47 mm/s, and not at zero. How well it ranks similar crystals hasn't been tested.", "Spin–orbit coupling is left out, which can move the gradients at and beside Sb. In our tests it moved some heavy elements' by next to nothing, and Bi's in Bi₂Se₃ by over half."], "values": {"sites": {"Sb": {"isomer_shift_mm_per_s": 1.43, "quadrupole_coupling_mm_per_s": -1.52, "Vzz_1e21_V_per_m2": 3.48, "asymmetry": 0.73, "Vzz_axis": "towards a neighbouring La"}}}, "structure": {"cell": {"a": 8.259, "b": 12.498, "c": 4.728}, "sites": [["La", "2a", 0, 0, 0], ["La", "4g", 0.1096, 0.3143, 0], ["La", "4h", 0.2046, 0.5586, 0.5], ["Co", "2c", 0, 0.5, 0], ["Sb", "4h", 0.0939, 0.8235, 0.5]], "relaxed_in": "r²SCAN+rVV10", "starting_structure": "a calculated one from the Alexandria database"}, "ground_state": {"method": "r²SCAN+rVV10", "program": "dft", "energy_above_hull_meV_per_atom": 0, "magnetic_order": "none"}, "notes_on_the_results": {"notes": ["By Löwdin's projections, Sb's valence shell holds 1.51 s and 3.83 p electrons, of which the p orbital along the axis of Vzz holds 1.27 electrons, and the two across it 1.28 each on average. These counts move charge from anions to cations, so they compare only between sites with like neighbours, and to about 0.03 electron. In our tests an imbalance of under 0.2 electron followed the gradient poorly. In a few test crystals an s electron was worth about −19 mm/s of shift, and a p electron +1."]}, "run_times": {"this_property": ["r²SCAN+rVV10 single point with electric field gradients, 2 runs (16 atoms): 22 s (180 k-points) and 38 s (384 k-points) on 16 vCPUs (AMD EPYC).", "r²SCAN+rVV10 single point (16 atoms, 180 k-points): 38 s on 16 vCPUs (AMD EPYC).", "Together these used 26 vCPU-minutes."]}}